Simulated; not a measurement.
{"film": "hydrogenated amorphous carbon (a-C:H) with 36% H", "guest": "Bi", "method": "Plane-wave PAW DFT in our DFT code, at Γ, in fixed periodic cells with one added atom of the guest. Many starts were proposed by a learned potential, and r²SCAN found every structure here, with a cutoff of 330 eV, coarse grids and a held total spin. Energies are single points at those structures, with a free spin and the program's search for lower electronic states, in r²SCAN, r²SCAN+rVV10 and PBEsol at 570 eV, and in HSE06 and DD-PBE0 at 510 eV. (The cutoffs are smooth, and the program's warnings quote their upper ends, 10% higher.) Another method may prefer another site, spin or path than r²SCAN's. DD-PBE0 is PBE0 with 1/ε∞ of exact exchange, here 0.27. A full shell with a wide gap was tested for a magnetic state only in r²SCAN. There is no spin–orbit coupling, and no thermal or zero-point term. A cell's highest filled and lowest empty Kohn–Sham levels are given where they lie at the guest, shifted for its images, which can put them outside the gap.", "cells": "The film is modelled by 5 periodic cells, with no surface, which were chosen from 12 for a low energy and a wide gap. Each was built from chosen groups, with no dangling bond, by Wooten, Winer and Weaire's bond switching on our own rough springs, at a chosen 1.75 g/cm³, so its chemistry is assumed, and a deposited film has more defects. The learned potential PET-MAD-S 1.6 then relaxed each, with or without a brief anneal, and kept whichever of 20 or more local disturbances lowered it, and r²SCAN+rVV10 relaxed it to zero stress. This record uses 2 of them.", "check_against_measurements": "We found no measured energy of solution or charge level to check these against. Ten ions' bonds in silica, two silicate glasses and As₂Se₃ were a mean of 3.7% from those in X-ray absorption, and mostly too long, which missed our mark of 3%. The measured ions have compensating charges nearby, which these lack, and six are in a glass of another composition.", "known_errors": "Cells scatter by a median 0.14 eV, and in 10 trials another seed's first search moved the stablest energy by a mean of 0.15 eV (each about 6% of a typical one), and at worst by 0.65 eV. In cells four times as large, 9 energies at charge +1 moved by a mean of 0.02 eV (about 1%), 16 at +2 by 0.10 eV (2%), and 10 at higher charges by 0.25 eV (5%), and at worst by 0.53 eV. About a tenth of charged sites have a potential that is centred away from the guest, and can be further off. VASP's r²SCAN, at the same structures, differed from 21 energies of solution by a mean of 0.04 eV (1.5%). A search twice as hard found a site over 0.1 eV lower for 16 of 81 charges, and ended that much higher for 3. Real films have rarer and deeper sites, and other defects, than a few small cells do, and their density may differ.", "film_alone": {"atoms_in_a_cell": {"C": 96, "H": 54}, "density_g_per_cm3": 1.75, "r²SCAN_permittivity_at_Γ_as_a_median_of_three_cells": {"static": 3.82, "optical": 3.73}, "gap_at_Γ_eV": {"r²SCAN": 2.42, "r²SCAN+rVV10": 2.41, "PBEsol": 2.22, "HSE06": 3.15, "DD-PBE0": 4.03}}, "definitions": "An energy of solution is that of moving one atom from its own crystal (rhombohedral Bi, relaxed in each semilocal method on a dense mesh), or from the vacuum, to the lowest site found in a cell. Any electrons go to or from the middle of that method's gap. A real contact sets another Fermi level, and each eV higher adds the charge × 1 eV, so a negative energy needn't mean that the metal dissolves. A charge is the whole cell's, and needn't be the guest's oxidation state. Its images are corrected by Kumagai and Oba's scheme. Charges from −1 to +2 were tried. A learned potential relaxed over 100 starts in a cell, in its voids and its bonds, and at each charge r²SCAN relaxed the lowest few and some others. The guest replaces no atom, so a slow reaction with the film could end lower. A charge has values only if r²SCAN leaves no loose electron, hole or spin in the film in at least half of the cells, though the film's own bonds may take up or give a pair of electrons. A level under 0 or over the gap lies in a band. Two of the film's atoms count as bonded up to 0.33 Å over their covalent radii's sum, unless both are Si, Ge, B or P and they share two or more N, O or C neighbours. A bond is listed as broken or made only if their distance also changes by over 0.5 Å, and a metal's contacts with metals, Si or Ge aren't listed.", "stablest_charge_at_mid-gap": {"r²SCAN": "0", "r²SCAN+rVV10": "0", "PBEsol": "0", "HSE06": "0", "DD-PBE0": "0"}, "its_mean_energy_of_solution_eV": {"from_its_crystal": {"r²SCAN": 2.29, "r²SCAN+rVV10": 2.06, "PBEsol": 2.24}, "from_the_free_atom": {"r²SCAN": 0.01, "r²SCAN+rVV10": -0.49, "PBEsol": -0.66, "HSE06": 0.26, "DD-PBE0": 0.28}}, "references'_moments_μB": {"the_free_atom": 3.0}, "mean_charge_levels_over_the_valence_edge_eV": {"r²SCAN": {"+1/0": 0.39, "0/−1": 2.03}, "r²SCAN+rVV10": {"+1/0": 0.39, "0/−1": 2.01}, "PBEsol": {"+1/0": 0.48, "0/−1": 1.78}, "HSE06": {"+1/0": 0.81, "0/−1": 2.46}, "DD-PBE0": {"+1/0": 1.23, "0/−1": 2.92}}, "methods_agree_on": {"the_stablest_charge": true, "the_sign_from_its_crystal": true, "the_sign_from_the_free_atom": false}, "by_charge": {"−1": {"mean_from_its_crystal_eV": {"r²SCAN": 3.12, "r²SCAN+rVV10": 2.87, "PBEsol": 2.92}, "mean_from_the_free_atom_eV": {"r²SCAN": 0.84, "r²SCAN+rVV10": 0.32, "PBEsol": 0.02, "HSE06": 1.14, "DD-PBE0": 1.19}, "r²SCAN_lowest_sites": {"cell 1": {"from_its_crystal_eV": 3.05, "charge_correction_in_that_eV": 0.51, "film's_bonds_changed": "none", "neighbours_Å": "C 2.38, C 2.40", "guest's_Bader_charge_e": -0.03, "cell's_moment_μB": 0, "atoms_within_3.6_Å_of_the_guest_xyz": "C 1.33 1.41 1.38; C 2.24 0.59 0.61; H 1.41 0.88 -1.74; H -1.94 -1.20 1.15; H 1.13 1.10 2.40; H 0.00 -1.21 2.61; H -1.69 -2.30 -0.74; H 2.06 -1.18 1.79; H -0.26 -2.12 -2.09; H 0.13 -0.66 -2.94; H -2.04 1.91 -1.17; C 2.85 -0.66 1.26; C 2.35 1.45 -1.84; C 3.04 1.31 -0.47; C 1.25 2.93 1.23; H -2.96 0.71 1.63; H -2.54 2.31 0.46; C -0.81 3.36 -0.24; C -0.38 -1.61 -3.05; H -0.82 2.84 1.84; H 0.40 1.76 -2.98; H 3.19 -1.33 0.46; C -2.19 2.75 -0.47; C -3.02 -1.42 1.34"}, "cell 2": {"from_its_crystal_eV": 3.18, "charge_correction_in_that_eV": 0.47, "film's_bonds_changed": "none", "neighbours_Å": "C 2.30, C 2.49, C 2.63", "guest's_Bader_charge_e": 0.28, "cell's_moment_μB": 0, "atoms_within_3.6_Å_of_the_guest_xyz": "C -2.03 -0.93 -0.57; C -2.32 -0.42 0.79; H 0.73 -1.52 1.95; C -1.53 -0.98 1.90; H -1.92 -2.00 -0.61; H 1.06 -0.76 -2.59; H 1.70 1.48 -2.13; H 2.96 -1.03 -0.03; C -2.02 0.98 -2.21; C -2.54 -0.37 -1.87; H -0.39 3.10 0.70; C -1.30 -0.09 2.93; H -1.04 2.00 2.42; H -0.39 -1.78 -2.86; C -3.21 0.64 1.20; H 3.42 0.71 0.25; H 0.34 -3.42 0.81"}}}, "0": {"mean_from_its_crystal_eV": {"r²SCAN": 2.29, "r²SCAN+rVV10": 2.06, "PBEsol": 2.24}, "mean_from_the_free_atom_eV": {"r²SCAN": 0.01, "r²SCAN+rVV10": -0.49, "PBEsol": -0.66, "HSE06": 0.26, "DD-PBE0": 0.28}, "r²SCAN_lowest_sites": {"cell 1": {"from_its_crystal_eV": 2.32, "film's_bonds_changed": "none", "neighbours_Å": "C 2.36, C 2.40", "guest's_Bader_charge_e": 0.37, "cell's_moment_μB": 1.0, "guest's_Hirshfeld_moment_μB": 0.71, "atoms_within_3.6_Å_of_the_guest_xyz": "C 1.35 1.42 1.32; C 2.26 0.59 0.56; H 1.39 0.84 -1.83; H -1.97 -1.22 1.07; H 1.14 1.09 2.34; H 0.03 -1.19 2.60; H 2.04 -1.19 1.73; H -1.70 -2.34 -0.81; H -0.27 -2.13 -2.17; H -2.07 1.86 -1.27; H 0.12 -0.67 -3.03; C 2.84 -0.67 1.20; C 2.32 1.42 -1.91; C 3.03 1.30 -0.55; C 1.23 2.93 1.16; H -0.83 2.81 1.77; C -0.83 3.31 -0.32; H -2.56 2.25 0.37; H -2.99 0.70 1.56; H 3.15 -1.35 0.40; C -2.21 2.69 -0.56; C -0.39 -1.63 -3.13; H 0.39 1.72 -3.10; C -0.24 3.40 1.07; C -3.04 -1.44 1.26"}, "cell 2": {"from_its_crystal_eV": 2.26, "film's_bonds_changed": "none", "neighbours_Å": "C 2.31, C 2.42, C 2.59", "guest's_Bader_charge_e": 0.48, "cell's_moment_μB": 1.0, "guest's_Hirshfeld_moment_μB": 0.28, "atoms_within_3.6_Å_of_the_guest_xyz": "C -2.01 -0.98 -0.60; C -2.26 -0.42 0.74; H 0.78 -1.56 1.91; C -1.49 -1.02 1.85; H -1.90 -2.05 -0.64; H 1.10 -0.78 -2.65; C -1.98 0.94 -2.24; C -1.26 -0.13 2.89; H 1.74 1.46 -2.20; C -2.50 -0.41 -1.91; H 3.00 -1.06 -0.07; H -0.36 3.11 0.71; H -1.03 1.94 2.38; C -3.18 0.63 1.16; H -0.34 -1.81 -2.91; H 3.45 0.68 0.20; H 0.37 -3.47 0.76; C -1.10 1.20 -3.21"}}}, "+1": {"mean_from_its_crystal_eV": {"r²SCAN": 3.11, "r²SCAN+rVV10": 2.87, "PBEsol": 2.87}, "mean_from_the_free_atom_eV": {"r²SCAN": 0.83, "r²SCAN+rVV10": 0.32, "PBEsol": -0.03, "HSE06": 1.03, "DD-PBE0": 1.07}, "r²SCAN_lowest_sites": {"cell 1": {"from_its_crystal_eV": 3.22, "charge_correction_in_that_eV": 0.41, "film's_bonds_changed": "none", "neighbours_Å": "C 2.35, C 2.38, C 2.55", "guest's_Bader_charge_e": 0.8, "cell's_moment_μB": 0, "lowest_empty_level": {"over_the_film's_valence_edge_eV": 0.61, "share_on_the_guest": 0.19}, "atoms_within_3.6_Å_of_the_guest_xyz": "C 0.98 -0.01 2.14; C 0.39 1.29 1.96; C -2.17 0.83 1.04; H -0.28 -2.00 1.59; H -1.42 2.22 -0.35; C -2.40 -0.54 1.08; H -1.13 1.25 -2.29; H 0.96 2.16 1.64; H 0.35 -2.94 -0.03; H 2.51 -1.55 0.35; H -1.54 -1.49 -2.16; C -2.41 1.87 -0.07; C 2.38 -0.36 2.10; C -0.68 -1.84 2.60; C 0.23 -0.77 3.20; C -2.16 0.90 -2.34; H 2.61 2.11 0.41; C -0.75 1.48 2.98; C 3.01 -1.14 1.22; C -2.13 -1.35 2.36; H 1.06 -0.64 -3.26; C -2.97 1.27 -1.34; C -2.20 1.47 2.41"}, "cell 2": {"from_its_crystal_eV": 3.0, "charge_correction_in_that_eV": 0.38, "film's_bonds_changed": "none", "neighbours_Å": "C 2.33, C 2.40", "guest's_Bader_charge_e": 0.66, "cell's_moment_μB": 0, "atoms_within_3.6_Å_of_the_guest_xyz": "C -1.96 -1.11 -0.60; C -2.22 -0.55 0.73; C -1.47 -1.15 1.86; H 0.84 -1.68 1.87; H -1.79 -2.17 -0.62; C -1.91 0.80 -2.24; H 1.15 -0.90 -2.69; C -1.20 -0.25 2.86; H -1.02 1.81 2.35; C -2.44 -0.56 -1.92; H -0.32 3.05 0.78; H 1.80 1.35 -2.25; H 3.05 -1.18 -0.09; C -3.15 0.50 1.14; H -0.26 -1.94 -2.94; C -1.03 1.07 -3.21; H 3.49 0.57 0.17"}}}}, "charges_with_no_value": {"+2": "In r²SCAN a hole lies in the film, or in a new bond between its anions, in most or all of the cells."}, "doubts": ["Some of these results are doubtful; see the notes after them."], "notes_on_the_results": {"doubts": ["At charge −1 in cell 2, in r²SCAN, r²SCAN+rVV10, PBEsol and HSE06, an electron lies in the film, away from the guest.", "At charge 0 in cell 2, in r²SCAN, r²SCAN+rVV10, PBEsol, HSE06 and DD-PBE0, much of the spin lies in the film, away from the guest.", "At charge +1 in cell 2, in r²SCAN, r²SCAN+rVV10, PBEsol and HSE06, a hole lies in the film, or in a new bond between its anions."]}, "run_times": ["the guest's starting places, by geometry alone, 2 runs: 23 to 34 s each on 4 vCPUs (AMD EPYC 9755).", "relaxations with a learned potential, and not DFT, 16 runs (151 atoms): 5 to 27 s each on one shared H100.", "relaxations at each charge, in r²SCAN at the searches' cutoff, in our DFT code, 2 runs (151 atoms): 105 to 138 s each on one H100.", "single points in r²SCAN, then r²SCAN+rVV10, then PBEsol, with the search for lower states, in our DFT code, 8 runs (150 to 151 atoms): 64 to 465 s each on 8 vCPUs (AMD EPYC, AMD EPYC 9755).", "single points in HSE06, then DD-PBE0, with the search for lower states, in our DFT code, 2 runs (150 atoms): 14 s each on one H200.", "single points in HSE06, then DD-PBE0, with the search for lower states, in our DFT code, 6 runs (151 atoms): 25 to 74 s each on one H100.", "relaxations of the film with the guest taken out, in r²SCAN at the searches' cutoff, in our DFT code, 2 runs (150 atoms): 159 to 292 s each on 4 vCPUs (AMD EPYC 9755).", "the free atom in r²SCAN, in our DFT code (1 atoms): 50 s on 8 vCPUs (AMD EPYC).", "the free atom in r²SCAN+rVV10, in our DFT code (1 atoms): 84 s on 8 vCPUs (AMD EPYC).", "the free atom in PBEsol, in our DFT code (1 atoms): 26 s on 8 vCPUs (AMD EPYC).", "the free atom in HSE06, in our DFT code (1 atoms): 40 s on 8 vCPUs (AMD EPYC).", "the free atom in DD-PBE0, in our DFT code (1 atoms): 52 s on 8 vCPUs (AMD EPYC 9755).", "the guest's own crystal, relaxed in r²SCAN, in our DFT code (2 atoms): 26 s on 8 vCPUs (AMD EPYC).", "the guest's own crystal, relaxed in r²SCAN+rVV10, in our DFT code (2 atoms): 35 s on 8 vCPUs (AMD EPYC).", "the guest's own crystal, relaxed in PBEsol, in our DFT code (2 atoms): 16 s on 8 vCPUs (AMD EPYC)."]}